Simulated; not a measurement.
{"formula": "RbMg2In2Cl7", "space_group": "C2/m", "property": "effective masses", "method": {"name": "r²SCAN+rVV10 without spin–orbit coupling or phonons, as the bare bands' conductivity masses, averaged over each edge's carriers at 300 K", "program": "The DFT code and BoltzTraP2 26.3.1", "known_error": "In our tests against HSE06 with spin–orbit coupling, r²SCAN's mean masses were 8% off for the electrons of 12 semiconductors and 13% off for the holes of nine, which were mostly too light."}, "notes": ["A carrier's mass is the harmonic mean over directions.", "The distance to the next band is the least at one k-point, among the states within 0.1 eV of the edge.", "Spin–orbit coupling on its heavy atoms can change the masses markedly.", "Values are capped at 50 mₑ. A heavier mass is only rough, and the interpolation's noise can make it far too light.", "Coordinates of k are in the reciprocal axes of the conventional cell.", "The remaining notes are on the crystal's structure and ground state.", "The gap of a halide in r²SCAN+rVV10 is typically 25 to 35% too narrow, by our tests."], "structure": {"cell": {"a": 7.014, "b": 6.988, "c": 13.034, "beta": 100.67}, "sites": [["Rb", "2a", 0, 0, 0], ["Mg", "4i", 0.4299, 0, 0.8033], ["In", "4i", 0.1838, 0, 0.3731], ["Cl", "2b", 0, 0.5, 0], ["Cl", "4i", 0.381, 0, 0.6119], ["Cl", "8j", 0.1864, 0.252, 0.8077]], "relaxed_in": "r²SCAN+rVV10", "starting_structure": "a calculated one from the Alexandria database"}, "values": {"electron_mass_mₑ": 0.99, "electron_masses_by_direction_mₑ": {"along a": 0.44, "along b": 1.3, "normal to the ab plane": "over 50"}, "electron_density_of_states_mass_mₑ": 2.6, "effective_density_of_conduction_states_at_300_K_per_cm3": 1.1e+20, "conduction_bottom_at": "zone-boundary point k = (0.5, 0.5, −0.5)", "distance_to_the_next_conduction_band_eV": 0.07, "hole_mass_mₑ": 1.8, "hole_masses_by_direction_mₑ": {"along b": 1.0, "along a": 1.5, "normal to the ab plane": "over 50"}, "hole_density_of_states_mass_mₑ": 3.9, "effective_density_of_valence_states_at_300_K_per_cm3": 1.9e+20, "valence_top_at": "zone-boundary point k = (0.5, 0.5, −0.5)", "distance_to_the_next_valence_band_eV": 0.12}, "ground_state": {"method": "r²SCAN+rVV10", "program": "dft", "energy_above_hull_meV_per_atom": 26, "magnetic_order": "none"}, "notes_on_the_results": {"notes": ["Electrons, whose edge lies at the zone-boundary point k = (0.5, 0.5, −0.5): 0.44 mₑ along a, 1.33 along b and 62 normal to the ab plane, with a harmonic mean of 0.99. Their density-of-states mass, with all bands and valleys, is 2.60 mₑ. At the edge's own wavevector, the next band lies 0.12 eV higher. Among the states within 0.1 eV of the edge, that vertical distance falls to about 0.07 eV.", "Holes, whose edge lies at the zone-boundary point k = (0.5, 0.5, −0.5): 1.03 mₑ along b, 1.50 along a and 750 normal to the ab plane, with a harmonic mean of 1.83. Their density-of-states mass, with all bands and valleys, is 3.91 mₑ. At the edge's own wavevector, the next band lies 0.13 eV lower. Among the states within 0.1 eV of the edge, that vertical distance falls to about 0.12 eV."]}, "run_times": {"this_property": ["r²SCAN+rVV10 single point with band energies, 5 runs (12 atoms, 32 k-points): from 3 s (bands at 53 k-points) to 22 s (bands at 262 k-points) on 16 vCPUs, summing to 49 s.", "BoltzTraP2, band interpolation and Boltzmann transport (12 atoms, 4 bands, 539 irreducible k-points): 7 s on 4 vCPUs (AMD EPYC).", "Together these used 14 vCPU-minutes."]}}